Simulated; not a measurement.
{"formula": "Zr3N4", "space_group": "I-43d", "property": "an insulator's quasiparticle gap, as photoemission measures it", "method": {"name": "G₀W₀, starting from the crystal as relaxed in r²SCAN", "program": "dft", "settings": {"start": "r²SCAN"}, "as_run": ["G₀W₀ from r²SCAN, by the DFT code, on the structure that r²SCAN relaxed in the DFT code, with the screening's full dependence on frequency and without spin–orbit coupling or phonons."], "by_quantity": ["band gap, least direct gap: G₀W₀ from r²SCAN"], "in_general": "One step of many-body perturbation theory corrects a starting functional's band edges for screened exchange and correlation. Excitons, phonons and spin–orbit coupling, which usually lower absorption edges, are left out. Started from r²SCAN it averaged 0.1 eV above 24 simple solids' measured gaps, and started from HSE06 0.3, scattering by 0.2. From r²SCAN, shallow filled d levels left gaps too narrow, by 1.4 eV in CuCl and 0.5 in ZnO, probably partly because our basis is incomplete. The DFT code calculates the quasiparticle levels. Our own scripts extrapolate them in plane waves and k-points, interpolate the corrections onto the crystal's denser bands, and for heavy atoms may estimate spin–orbit coupling from its effect in r²SCAN."}, "notes": ["G₀W₀ from r²SCAN, by the DFT code, on the structure that r²SCAN relaxed in the DFT code, with the screening's full dependence on frequency and without spin–orbit coupling or phonons."], "values": {"band_gap_by_G₀W₀_from_r²SCAN_in_eV": 1.47, "least_direct_gap_by_G₀W₀_from_r²SCAN_in_eV": 1.47, "excess_of_the_least_direct_gap_over_the_band_gap_by_G₀W₀_from_r²SCAN_in_eV": 0}, "structure": {"cell": {"a": 6.776}, "sites": [["Zr", "12a", 0.375, 0, 0.25], ["N", "16c", 0.0647, 0.0647, 0.0647]], "relaxed_in": "r²SCAN", "starting_structure": "a measured one from the Crystallography Open Database"}, "notes_on_the_results": {"notes": ["Band gap by G₀W₀: 1.47 eV, direct, at Γ.", "In r²SCAN, G₀W₀'s two edge states lie 1.01 eV apart. With bare exact exchange in place of r²SCAN's exchange and correlation they would lie 8.3 eV apart, so screening takes back 6.8 eV. The quasiparticles' weights Z are 0.77 at the top and 0.80 at the bottom.", "Convergence: 125 k-points, with the screening and the empty bands cut off at 100 eV, give an unconverged 1.13 eV. Extrapolating the mesh, from 64 and 125 points, changes that by 0.00 eV. Extrapolating the basis, by runs with harder PAW files and cutoffs of up to 260 eV on a coarser mesh, and by a remainder that is fitted to higher cutoffs in small cells, changes it by +0.35 eV. The numerical error is about ±0.07 eV, mostly from the basis.", "Spin–orbit coupling narrows r²SCAN's gap by 0.03 eV."], "on_the_method": {"caveats": ["The numerical error is about ±0.07 eV, mostly from the basis."], "uncertainty_of_the_calculation": {"band gap": "0.07 eV"}}}, "run_times": {"this_calculation": ["G₀W₀@r²SCAN quasiparticle energies with their ground state, 5 runs (14 atoms): from 10 s (2×2×2 k-mesh, 436 bands, 105 eV screening cutoff) to 79 s (2×2×2 k-mesh, 1,537 bands, 260 eV screening cutoff) on 4 vCPUs (AMD EPYC), summing to 3.1 min.", "G₀W₀@r²SCAN quasiparticle energies with their ground state (14 atoms, 5×5×5 k-mesh, 409 bands, 100 eV screening cutoff): 25 s on 16 vCPUs (Intel Xeon).", "r²SCAN single point with band energies (14 atoms, 4×4×4 k-mesh, bands at 13 k-points): 6 s on 4 vCPUs (AMD EPYC).", "r²SCAN+SOC single point with band energies (14 atoms, 4×4×4 k-mesh, with a search for the band edges over many further k-points): 6 s on 16 vCPUs (AMD EPYC).", "Together these used 21 vCPU-minutes."]}}